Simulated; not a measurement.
{"formula": "VCr2", "space_group": "I4/mmm", "property": "magnetic ground state among collinear orders", "method": {"name": "r²SCAN", "program": "dft", "known_error": "On metals of V to Ni other than oxides and halides in our tests, it told rightly whether a magnet has a net moment or is an antiferromagnet in 82 of 96, made strong magnets' net moments 14% too large on average, and gave moments to 13 of 22 that have no magnetic order. Its competing phases and elements may have used one too. Put on one zero, their energies agreed within 0.13 meV per atom in nine of ten, but about one magnetic run in fifty ended in another state."}, "notes": ["The moments are spins alone, and a site's is that within a sphere whose radius is about 0.4 of its atom's shortest bond.", "r²SCAN puts the magnetic metals Cr, Fe and Co too low in energy beside many of their compounds, so one that has been made can seem unstable, most of all where that element is among its competing phases.", "r²SCAN can give a metal moments that are too large, or that the real one lacks, and can choose the wrong order."], "caution": "Some of these results are doubtful; see the notes after them.", "values": {"magnetic_order": "antiferromagnetic", "kind_of_order_is_decided_in_this_method": true, "net_moment_μB_per_formula_unit": 0.0, "site_moments_μB": {"V": [1.22, -1.22], "Cr": [1.98, -1.98]}, "list_of_orders": [{"order": "the ground state's order (spins opposed in all of the Cr–Cr pairs at 2.53 Å and all of the Cr–V pairs at 2.56 Å)", "energy_meV_per_magnetic_atom": -104}, {"order": "spins opposed in all of the Cr–Cr pairs at 2.53 Å (no moment on V and 1.6 μB on Cr)", "energy_meV_per_magnetic_atom": -50}, {"order": "no moments", "energy_meV_per_magnetic_atom": 0}]}, "structure": {"cell": {"a": 2.934, "c": 8.89}, "sites": [["V", "2a", 0, 0, 0], ["Cr", "4e", 0, 0, 0.3311]], "relaxed_in": "r²SCAN", "starting_structure": "a calculated one from the Open Quantum Materials Database"}, "ground_state": {"method": "r²SCAN", "program": "dft", "energy_above_hull_meV_per_atom": 32}, "notes_on_the_results": {"notes": ["By their coarse meshes of k-points, the list's energies can be several meV off.", "Spins are opposed in all of the Cr–Cr pairs at 2.53 Å and in all of the Cr–V pairs at 2.56 Å. The spins form alternating (100) layers, 1.5 Å apart.", "This is the lowest state found from 23 collinear starts. The list's distances and energies, per V or Cr atom, are from rougher runs with fewer k-points, on one structure close to the final one. With the two compared states relaxed and with the full k-points, this state lies 53 meV per V or Cr atom below the state without moments."]}}